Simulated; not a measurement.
{"formula": "Sr10(PO4)6S", "space_group": "P-3", "property": "Seebeck coefficient against doping and temperature", "of": {"carriers": "holes"}, "method": {"name": "Boltzmann equation at a constant relaxation time, on r²SCAN's bands with spin–orbit coupling", "program": "The DFT code and BoltzTraP2 26.3.1", "known_error": "In our only tests with gaps over 1 eV in r²SCAN, on three oxides and TiCoSb, whose gaps reach 2.2 eV, it fell short of all 14 measured coefficients, typically by a third. Our checks add no k-points between the lines that a note describes, so a value can occasionally be off by several times what they show, above all where many bands cross near an edge, as in a supercell."}, "notes": ["Each mass is that of one parabolic band with as many holes and the same conductivity or Seebeck coefficient.", "The values without an axis are for grains of all orientations side by side.", "While one sign of carrier conducts, the coefficient depends on how the relaxation time changes with energy, and not on its length. The second set of values has scattering in proportion to the density of states, which in doped crystals missed measurements by more, nearly always falling short, and sometimes had the wrong sign.", "The highest power factor is sought among the dopings of 10¹⁷ to 10²¹ per cm³ that give the coefficient the carriers' own sign, and leave the Fermi level within 0.5 eV of the gap.", "Doping only moves the Fermi level in the static crystal's bands, which is crude at 10²¹ per cm³. Phonon drag and polarons are left out, and whether the crystal can be so doped or so heated isn't calculated.", "The remaining notes are on the crystal's structure and ground state.", "The gap in r²SCAN is typically 20 to 30% too narrow, by our tests."], "caution": "Some of these results are doubtful; see the notes after them.", "values": {"net_doping_per_cm3": [1e+18, 1e+19, 1e+20, 1e+21], "seebeck_coefficient_microvolt_per_K": {"300 K": [731, 532, 334, 132], "600 K": [751, 552, 353, 144], "900 K": [755, 557, 357, 147]}, "seebeck_coefficient_with_scattering_by_density_of_states_microvolt_per_K": {"300 K": [698, 500, 302, 113], "600 K": [740, 541, 342, 136], "900 K": [750, 551, 352, 143]}, "seebeck_coefficient_by_axis_microvolt_per_K": {"a": {"300 K": [732, 533, 335, 133], "600 K": [751, 553, 353, 144], "900 K": [755, 557, 357, 147]}, "c": {"300 K": [707, 509, 310, 108], "600 K": [737, 539, 340, 131], "900 K": [749, 550, 351, 142]}}, "conductivity_over_relaxation_time_1e18_per_ohm_m_s": {"300 K": [0.0014, 0.014, 0.14, 1.1], "600 K": [0.00075, 0.0075, 0.074, 0.63], "900 K": [0.00051, 0.0051, 0.05, 0.43]}, "conductivity_over_relaxation_time_by_axis_1e18_per_ohm_m_s": {"a": {"300 K": [0.002, 0.02, 0.2, 1.6], "600 K": [0.0011, 0.011, 0.11, 0.91], "900 K": [0.00074, 0.0074, 0.073, 0.62]}, "c": {"300 K": [0.00018, 0.0018, 0.017, 0.13], "600 K": [8.2e-05, 0.00082, 0.0081, 0.065], "900 K": [5.3e-05, 0.00053, 0.0052, 0.043]}}, "fermi_level_below_the_valence_band_top_eV": {"300 K": [-0.18, -0.12, -0.06, 0.01], "600 K": [-0.4, -0.28, -0.16, -0.03], "900 K": [-0.62, -0.44, -0.26, -0.07]}, "conductivity_mass_in_electron_masses": {"300 K": [20, 20, 20, 25], "600 K": [37, 37, 38, 45], "900 K": [55, 55, 56, 66]}, "seebeck_mass_in_electron_masses": {"300 K": [6.3, 6.3, 6.2, 5.1], "600 K": [3.7, 3.7, 3.6, 2.9], "900 K": [2.5, 2.5, 2.5, 2.0]}, "highest_power_factor_over_relaxation_time_1e10_W_per_m_K2_s": {"300 K": 2.4, "600 K": 1.5, "900 K": 1.1}, "doping_at_that_power_factor_per_cm3": {"300 K": 5e+20, "600 K": 5e+20, "900 K": 5e+20}, "seebeck_coefficient_at_that_power_factor_microvolt_per_K": {"300 K": 194, "600 K": 206, "900 K": 206}, "gap_of_these_bands_eV": 3.88}, "structure": {"cell": {"a": 9.825, "c": 7.216}, "sites": [["Sr", "2d", "1/3", "2/3", 0.0192], ["Sr", "2d", "1/3", "2/3", 0.5212], ["Sr", "6g", 0.0133, 0.2584, 0.7583], ["P", "6g", 0.0299, 0.3993, 0.2527], ["O", "6g", 0.0661, 0.312, 0.4056], ["O", "6g", 0.0999, 0.3813, 0.0694], ["O", "6g", 0.1135, 0.5778, 0.2936], ["O", "6g", 0.1495, 0.6697, 0.7613], ["S", "1a", 0, 0, 0]], "relaxed_in": "r²SCAN", "starting_structure": "a measured one from the Crystallography Open Database"}, "ground_state": {"method": "r²SCAN", "program": "dft", "energy_above_hull_meV_per_atom": 0, "magnetic_order": "none"}, "notes_on_the_results": {"notes": ["The holes are so heavy that they may hop rather than move in bands, which the calculation assumes.", "The bands have a gap of 3.88 eV, against a gap of 3.89 eV without spin–orbit coupling.", "Within 0.3 eV of their top, the valence bands have maxima at Γ (one valley) and at Γ (one valley, 0.03 eV lower).", "The sums count the calculated bands' states within 1.2 eV of the band edges, with BoltzTraP2's limit on the Fermi function's argument (fd._FD_XMAX) set to 60. For the second set, our script finds the mean squared velocity at each energy in bins of 0.005 meV, on up to eight randomly shifted k-meshes.", "BoltzTraP2 interpolated the bands from 338 k-points that symmetry leaves distinct, and misses further points near the edges by about 1 meV. The crystal's lattice planes lie up to 8.5 Å apart, so each k-point near a band edge was put on a line of 16 across the zone, at right angles to those planes. As a check, the sums were repeated with lines of half as many, with other random shifts. That changes the given tables of Seebeck coefficients and conductivities by 1% or less, with a coefficient's size taken as at least 86 μV/K and at most 500."]}, "run_times": {"this_property": ["r²SCAN+SOC single point with band energies, 3 runs (41 atoms, 18 k-points): from 25 s (bands at 4 k-points) to 1.9 min (bands at 63 k-points) on 16 vCPUs (AMD EPYC), summing to 2.9 min.", "r²SCAN+SOC single point with band energies, 2 runs (41 atoms, 18 k-points): 3.2 min (bands at 145 k-points) and 7.8 min (bands at 144 k-points) on 16 vCPUs (Intel Xeon).", "BoltzTraP2, band interpolation and Boltzmann transport, 2 runs (41 atoms, 4 bands): 7 s (338 irreducible k-points) and 8 s (128 irreducible k-points) on 4 vCPUs (AMD EPYC).", "BoltzTraP2, band interpolation and search for valleys (41 atoms, 4 bands, 55 irreducible k-points): 2 s on 4 vCPUs (Intel Xeon).", "Together these used 3.7 vCPU-hours."]}}